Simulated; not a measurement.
{"formula": "IrS2", "space_group": "Pnma", "property": "point defect", "of": {"defect": "interstitial H"}, "method": {"name": "r²SCAN supercell at one k-point, searched from several starting structures in PBEsol, corrected for its size, and set against HSE06's band edges", "program": "VASP 6.6.1, with our DFT code for the band edges and the permittivity, and pydefect 0.10.1 for the correction", "known_error": "This sort of defect wasn't checked systematically, but donors' levels deeper than 0.1 eV were 0.4 eV from measured ones on average, and anion vacancies' 0.6 eV; formation energies were 0.5 eV off for Schottky and Frenkel pairs, nearly all in halides, and a like calculation of neutral oxygen vacancies was 0.8 eV off."}, "notes": ["Charges from +1 to −1 were calculated, in a supercell of 96 atoms whose images lie 9.1 Å apart. There, at one mean-value k-point, away from Γ, VASP relaxed 13 defect structures with PBEsol, and then, with r²SCAN, the best at each charge that the defect held. A relaxation stops, often at its first step in the second functional, once it is predicted to gain under 4 meV more in the first or 8 meV in the second, and that gain is counted. One that runs out of steps may have up to 50 meV left. The size correction (after Kumagai and Oba) uses a static permittivity of 14.5 to 18.8 by axis.", "H₂ is taken as no richer than at 1000 K and 1 bar, and all else is at 0 K. Steam and hydrogen's other gaseous compounds are counted only as solids at 0 K, so in a crystal that hydrogen reduces easily the true formation energy is higher.", "Only its likeliest places were calculated, so a lower one may have been missed. Only the nearest neighbours are listed, so longer bonds may be left out."], "caution": "The crystal's structure or ground state is in some doubt; see the notes after the results.", "structure": {"cell": {"a": 19.949, "b": 3.58, "c": 5.655}, "sites": [["Ir", "4c", 0.0773, 0.25, 0.0733], ["Ir", "4c", 0.3038, 0.25, 0.0588], ["S", "4c", 0.1237, 0.25, 0.4531], ["S", "4c", 0.2633, 0.25, 0.6792], ["S", "4c", 0.3591, 0.25, 0.4366], ["S", "4c", 0.4914, 0.25, 0.723]], "relaxed_in": "r²SCAN", "starting_structure": "a measured one from the Crystallography Open Database"}, "values": {"host_band_gap_eV": 1.13, "stable_charges": [1, -1], "transition_levels": [{"charges": "+1/-1", "above_valence_band_eV": 0.77, "below_conduction_band_eV": 0.36}], "formation_energy_with_fermi_level_at_valence_band_top_eV": {"+1": 0.28, "-1": 1.82}, "formation_energy_with_fermi_level_in_mid_gap_eV": 0.85, "growth_for_these_energies": {"favours_the_defect": "most", "chemical_potentials_from_elements_at_0_K_eV": {"H": -0.71}, "in_equilibrium_with": ["H₂ gas at 1000 K and 1 bar"]}}, "ground_state": {"method": "r²SCAN", "program": "our DFT code", "energy_above_hull_meV_per_atom": 0, "magnetic_order": "none"}, "notes_on_the_results": {"notes": ["Aligned by the mean electrostatic potential, HSE06's valence-band top lies 0.39 eV below r²SCAN's, and its conduction-band bottom 0.10 eV above r²SCAN's, whose gap is 0.64 eV with the supercell's settings. These values leave out spin–orbit coupling, which hardly changes the ground state's gap. Unless it is said below, a deep level stays put while those edges move, so its depth changes by that edge's shift.", "The level (+1/−1) takes more than one electron at once (negative U), and there the charge 0 lies 0.31 eV higher by a hydrogen-like estimate.", "At a charge of +1, it has 1 S at 1.37 Å. At a charge of −1, it has 1 S at 1.33 Å.", "H is bonded at −1 as it is at +1, so it isn't a hydride there, and the two electrons are on the host.", "The remaining notes are on the crystal's structure and ground state.", "Only estimates put some other structures of this formula higher, so one may still be lower. They rest partly on stored DFT results in our DFT code's r²SCAN, and partly on a structure that a learned potential relaxed, and DFT didn't.", "At its size, the gap in r²SCAN is typically 20 to 40% too narrow, by our tests, and can be under half the real one."]}, "run_times": {"this_property": ["Our DFT code, r²SCAN single point (24 atoms, 24 k-points): 14 s on 4 vCPUs (AMD EPYC).", "Our DFT code, HSE06 single point with band energies (24 atoms, 42 k-points, bands at 4 k-points): 3.2 min on 32 vCPUs (AMD EPYC).", "Our DFT code, r²SCAN single point with band energies (24 atoms, 80 k-points, bands at 4 k-points): 9 s on 16 vCPUs (AMD EPYC).", "Our DFT code, r²SCAN DFPT Γ-point phonons, permittivity and Born charges with their ground state (24 atoms, 96 k-points, further k-points of its own for the field's response): 4.4 min on 16 vCPUs (AMD EPYC).", "pydefect, finite-size charge corrections, 13 runs: 2 s each on 4 vCPUs (Intel Xeon), summing to 26 s.", "Its runs, timed or not, include those on the perfect crystal, and any on an element, but not those behind its hull of competing phases."]}}